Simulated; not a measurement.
{"formula": "Ba2B4Se13", "space_group": "P2_1/c", "property": "point defect", "of": {"defect": "P on Se's site", "site": ["Se", "4e", 0.0395, 0.1501, 0.8381]}, "method": {"name": "HSE06 supercell at one k-point, with the atoms held where r²SCAN left them after a search in PBEsol, and corrected for its size", "program": "VASP 6.6.1, with our DFT code for the band gap and the permittivities, and pydefect 0.10.1 for the correction", "known_error": "Only two deep acceptors' levels were checked, which were 0.06 and 0.13 eV deeper than measured; it binds localised holes less deeply than our study in r²SCAN, by up to 2 eV in the widest gaps."}, "notes": ["Charges from +1 to −1 were calculated, in a supercell of 76 atoms whose images lie 11.8 Å apart. There, at one mean-value k-point, away from Γ, VASP relaxed eleven defect structures with PBEsol, and then, with r²SCAN, the best at each charge that the defect held. A relaxation stops, often at its first step in the second functional, once it is predicted to gain under 4 meV more in the first or 8 meV in the second, and that gain is counted. One that runs out of steps may have up to 50 meV left. The size correction (after Kumagai and Oba) uses a static permittivity of 8.4 to 11.1 by axis. Of three sites it is on the one that is lowest at a charge of −1, by 0.38 and 0.58 eV in PBEsol. Its other charges were started only there, and on another site its levels may differ. Of the 13 sites that Se has, only three were calculated.", "Only the nearest neighbours are listed, so longer bonds may be left out.", "The remaining notes are on the crystal's structure and ground state.", "The gap in r²SCAN is typically 20 to 30% too narrow, by our tests."], "caution": "Some of these results are doubtful; see the notes after them.", "structure": {"cell": {"a": 12.89, "b": 11.791, "c": 13.103, "beta": 103.54}, "sites": [["Ba", "4e", 0.1028, 0.1008, 0.2197], ["Ba", "4e", 0.3624, 0.5909, 0.1081], ["B", "4e", 0.0299, 0.726, 0.0876], ["B", "4e", 0.2167, 0.2204, 0.52], ["B", "4e", 0.2368, 0.7314, 0.2948], ["B", "4e", 0.4842, 0.7269, 0.3993], ["Se", "4e", 0.0395, 0.1501, 0.8381], ["Se", "4e", 0.0864, 0.1153, 0.4878], ["Se", "4e", 0.1026, 0.6823, 0.4905], ["Se", "4e", 0.1323, 0.6254, 0.1951], ["Se", "4e", 0.1655, 0.6734, 0.8915], ["Se", "4e", 0.1849, 0.1131, 0.9844], ["Se", "4e", 0.2821, 0.2061, 0.6777], ["Se", "4e", 0.2976, 0.6422, 0.7144], ["Se", "4e", 0.3107, 0.1433, 0.433], ["Se", "4e", 0.3543, 0.621, 0.3706], ["Se", "4e", 0.419, 0.1545, 0.1857], ["Se", "4e", 0.4415, 0.6087, 0.8637], ["Se", "4e", 0.4552, 0.2255, 0.9426]], "relaxed_in": "r²SCAN", "starting_structure": "a measured one from the Crystallography Open Database"}, "values": {"host_band_gap_eV": 2.25, "stable_charges": [1, 0, -1], "transition_levels": [{"charges": "+1/0", "above_valence_band_eV": 0.18, "below_conduction_band_eV": 2.07}, {"charges": "0/-1", "above_valence_band_eV": 0.78, "below_conduction_band_eV": 1.47}]}, "ground_state": {"method": "r²SCAN", "program": "our DFT code", "energy_above_hull_meV_per_atom": 0, "magnetic_order": "none"}, "notes_on_the_results": {"notes": ["VASP then ran HSE06 on four of the defect's structures and on the perfect cell, with the atoms held. Those are the states that were stable in r²SCAN or might become so, and the hybrid hasn't tested any other charge. The valence-band top is the perfect cell's highest level, moved by r²SCAN's step from its k-point to the true top, and the gap of 2.2 eV is HSE06's by our DFT code.", "As the Fermi level rises through the gap, the defect's charge goes from +1 to 0, then −1. (+1/0) lies 0.18 eV above the valence-band top and 2.07 eV below the conduction-band bottom. (0/−1) lies 0.78 eV above the valence-band top and 1.47 eV below the conduction-band bottom.", "Counting from the valence-band top, the study from r²SCAN's energies, in the same gap, has (+1/0) unsettled at 0.15 eV; (0/−1) at 0.82 eV. That study's energy at a charge of 0 isn't plain r²SCAN's, whose self-interaction tends to spread a carrier. The trapped hole's energy is taken from its orbital, as calculated in the same structure without that carrier. Not all of that study's levels are settled.", "At a charge of −1, it has 1 B at 1.97 Å and 2 Se at 2.27 to 2.34 Å, where Se had 1 B at 2.07 Å and 1 Se at 2.39 Å, and lies 0.4 Å off the site, and one Se atom has moved 0.8 Å towards the defect's site. At a charge of 0, with one unpaired electron and 73% of the atoms' spin on one P and one Se, it has 1 B at 1.96 Å and 1 Se at 2.22 Å, where Se had 1 B at 2.07 Å and 1 Se at 2.39 Å, and lies 0.3 Å off the site. At a charge of +1, it has 1 B at 1.95 Å and 1 Se at 2.18 Å, where Se had 1 B at 2.07 Å and 1 Se at 2.39 Å, and lies 0.6 Å off the site.", "With self-interaction taken out, the study in r²SCAN traps a hole 0.82 eV from the valence-band top, at a charge of 0. Methods can differ by half an eV or more on such a carrier, even on one structure."]}, "run_times": {"this_property": ["Our DFT code, r²SCAN single point (76 atoms, 6 k-points): 21 s on 16 vCPUs (AMD EPYC).", "Our DFT code, HSE06 single point with band energies (76 atoms, 2 k-points, bands at 1 k-point): 45 min on 32 vCPUs (AMD EPYC).", "Our DFT code, r²SCAN single point with band energies (76 atoms, 12 k-points, bands at 4 k-points): 39 s on 16 vCPUs (AMD EPYC).", "Our DFT code, r²SCAN DFPT Γ-point phonons, permittivity and Born charges with their ground state (76 atoms, 8 k-points, further k-points of its own for the field's response): 32 min on 16 vCPUs (AMD EPYC).", "pydefect, finite-size charge corrections, 22 runs: 2 to 5 s each on 4 vCPUs, summing to 63 s.", "Its runs, timed or not, include those on the perfect crystal, and the semilocal search for the defect's structures."]}}